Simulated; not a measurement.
{"formula": "Li2AgCl3", "space_group": "Fdd2", "property": "Bader charges", "method": {"name": "r²SCAN, with Bader's analysis of the density", "program": "our DFT code", "known_error": "In our tests on over 100 crystals, our DFT code's and VASP's mean charges of an element differed by 0.01 e in the median, and by about 0.3 e at most, in perchlorates, where our DFT code's match a calculation with all the electrons."}, "notes": ["Sites are numbered by element in the order of the structure's list, and are given only where an element's atoms differ by 0.05 e or more.", "A Bader charge is not an oxidation state: in a salt it's usually smaller, and in an alloy it also counts how the atoms share the space.", "Our own script averages the atoms' charges, and gives any maximum of the density on a bond between two like atoms of a non-metal or metalloid to those atoms.", "The remaining notes are on the crystal's structure and ground state.", "r²SCAN puts Cu's and Ag's filled d levels too high, so such a compound's gap is typically 1 to 2 eV too narrow, and can close."], "values": {"mean_charges_e": {"Li": 0.9, "Ag": 0.58, "Cl": -0.79}, "charges_of_unlike_sites_e": {"Cl1": -0.82, "Cl2": -0.75, "Cl3": -0.82}, "mean_basin_volumes_Å3": {"Li": 3.6, "Ag": 24.1, "Cl": 34.1}}, "structure": {"cell": {"a": 8.006, "b": 24.004, "c": 11.123}, "sites": [["Li", "8a", 0, 0, -0.001], ["Li", "8a", 0, 0, 0.5], ["Li", "16b", 0.0005, 0.1648, 0.4983], ["Ag", "16b", 0.0063, 0.3295, 0.4966], ["Cl", "16b", 0.0016, 0.2412, 0.3637], ["Cl", "16b", 0.0159, 0.0789, 0.8746], ["Cl", "16b", 0.0183, 0.4179, 0.8815]], "relaxed_in": "r²SCAN", "starting_structure": "a calculated one from the Alexandria database"}, "ground_state": {"method": "r²SCAN", "program": "our DFT code", "energy_above_hull_meV_per_atom": 19, "magnetic_order": "none"}, "run_times": {"this_property": ["Our DFT code, r²SCAN single point with Bader charges (24 atoms, 96 k-points): 20 s on 16 vCPUs (Intel Xeon)."]}}